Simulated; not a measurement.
{"formula": "MgMoO4", "space_group": "P2/c", "property": "relaxed structure and ground state", "method": {"name": "r²SCAN", "program": "dft", "in_general": "The crystal is relaxed with density functional theory in a plane-wave PAW code, using r²SCAN, a meta-GGA functional, with spin. DFT starts from a learned potential's guess (PET-MAD or PET-OMat) where that lies near the starting structure, and from the starting structure too where the guess goes far. A few collinear magnetic orders are tried wherever a moment survives, and the relaxation keeps the starting symmetry unless such an order lowers it. All this is at 0 K, for perfectly ordered crystals, without zero-point energy, spin–orbit coupling, a Hubbard U or long-range dispersion forces.", "caveats": ["This is the dense wolframite form. The usual form is in C2/m, and is calculated apart."]}, "structure": {"cell": {"a": 4.691, "b": 5.701, "c": 4.884, "beta": 89.98}, "sites": [["Mg", "2e", 0, 0.177, 0.25], ["Mo", "2f", 0.5, 0.6895, 0.25], ["O", "4g", 0.2438, 0.1217, 0.5975], ["O", "4g", 0.2836, 0.3931, 0.0591]], "relaxed_in": "r²SCAN", "starting_structure": "a calculated one from the Materials Cloud three-dimensional crystals database, as copied in the data set Massive Atomic Diversity", "before_relaxation": {"space_group": "P2/c", "cell": {"a": 4.697, "b": 5.69, "c": 4.884, "beta": 90.06}, "sites": [["Mg", "2e", 0, 0.1768, 0.25], ["Mo", "2f", 0.5, 0.6878, 0.25], ["O", "4g", 0.2428, 0.1214, 0.599], ["O", "4g", 0.2844, 0.3942, 0.0609]]}}, "values": {"volume_Å3_per_atom": 10.88, "density_g_per_cm3": 4.69, "formation_energy_eV_per_atom": -2.485, "cohesive_energy_eV_per_atom": 5.6, "band_gap_eV": 2.91, "least_direct_gap_eV": 2.96, "magnetic_order": "none"}, "notes_on_the_results": {"notes": ["Relaxed MgMoO₄: space group P2/c, 12 atoms in the primitive cell, 10.88 Å³ per atom, 4.69 g/cm³", "Neighbours: Mg has 6 O (2 at 2.04, 2 at 2.07 and 2 at 2.18 Å) [MgO₆ octahedron, angles 77 to 106°]. Mo has 6 O (2 at 1.78, 2 at 1.88 and 2 at 2.18 Å) [MoO₆ octahedron, uneven bonds, angles 73 to 105°]. O1 has 1 Mo at 1.78 Å and 2 Mg at 2.07 and 2.18 Å. O2 has 2 Mo at 1.88 and 2.18 Å and 1 Mg at 2.04 Å. The shortest Mg–Mg distance is 3.17 Å, Mo–Mo 3.26 Å and Mg–Mo 3.47 Å.", "Formation energy: −2.485 eV per atom, from hcp Mg (space group P6_3/mmc), bcc Mo (space group Im-3m) and O₂ molecules.", "Magnetism: no moments survive from a start with parallel spins.", "Band gap (r²SCAN): 2.91 eV, indirect, from the zone-boundary point k = (0.5, 0, 0) to the zone-boundary point k = (0, 0.5, 0). The least direct gap is 2.96 eV, at the zone-boundary point k = (0, 0.5, 0). Here k is in the reciprocal axes of the conventional cell."]}, "run_times": {"this_calculation": ["r²SCAN single point, 2 runs (12 atoms): 14 s (72 k-points, spin-polarised) and 15 s (300 k-points) on 4 vCPUs (AMD EPYC).", "r²SCAN relaxation (12 atoms, 72 k-points, 5 steps): 14 s on 4 vCPUs (AMD EPYC).", "r²SCAN single point with band energies (12 atoms, 72 k-points, bands at 139 k-points): 7 s on 16 vCPUs (AMD EPYC).", "r²SCAN single point with band energies, 2 runs (12 atoms, 72 k-points): 8 s (bands at 20 k-points) and 9 s (bands at 17 k-points) on 4 vCPUs (AMD EPYC).", "Together these used 5.9 vCPU-minutes."]}}